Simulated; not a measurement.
{"material": "ZrOs on AlGaN₂(000-1)", "family": "contacts to nitride semiconductors", "design": {"semiconductor": "AlGaN2", "face": "(000-1)", "contact": "ZrOs"}, "name": "ZrOs on AlGaN₂(000-1)", "semiconductor": "AlGaN2", "semiconductor_face": "(000-1)", "contact": "ZrOs", "contact_structure": "relaxed from COD 1523503", "contact_space_group": "Pm-3m", "spin": "none, so any magnetic order is left out", "terminating_element": null, "segregated_element": null, "method": "Periodic cells of alternating semiconductor and contact, each with two interfaces and its own orientation of the contact, which takes the strain. The learned potential PET-MAD chose each cell's endings and arrangement. Our DFT code then relaxed all but the semiconductor's middle in r²SCAN (PAW, 480 eV). A barrier joins r²SCAN's Fermi level to the bulk's HSE06 band edges through the electrostatic potential in that middle, with spin–orbit coupling in the valence edge. It is the named face's, and the interface energy is the mean of that face's and the opposite one's. The interface energy is against the bulk semiconductor and the strained contact, whose strain energy is the learned potential's, at the chemical potentials given, which are in the middle of any range that is left free, and against the pure element for any added atoms. That with no reservoir has each cell at the potentials that favour it least, of those that the two crystals allow with the difference between the two mixed elements held as given. A relaxation has settled once its forces are under 0.12 eV/Å and the next step promises under 0.03 eV, or once they are under 0.35 eV/Å and two steps have gained under 0.03 eV.", "check_against_measurements": {"summary": "This method failed its comparison with measurements on such contacts. Against published electron barriers of 13 contacts on GaN and AlN, it was 1.16 eV off (root mean square), though studies of n-type and p-type layers differ by more than that among themselves. Within one study, the difference between two contacts was 1.00 eV off, which is worse than the 0.42 eV of predicting none. AlGaN₂, BN, most compounds and interface energies are unchecked. That comparison came before the search was made to favour stoichiometric faces, and a rerun of most of its cases was still worse than predicting none. The calculated gaps of GaN and AlN are 3.15 and 5.61 eV, against a measured 3.43 (Liu et al., MRS Proceedings) and 6.02 (Physical Review B 82, 075208, 2010). So these values are this method's, and aren't known to be a real contact's.", "properties": {}}, "notes": ["across this face the ordered alloy is a stack of pure planes, and each face is tried with only three of its four endings, so which parent compound's layer the contact meets, and a surplus of up to a plane, needn't be a preference", "on this polar face the barrier is rough, as the potential's slope in the semiconductor's middle is followed in a straight line to the face", "every interface is clean and at 0 K; the search lets the outer 3 to 4 Å of each crystal mix, which for a reactive metal can take up most or all of the contact, as that may be only 11 Å thick", "the search is short and can miss the lowest arrangement, and the barriers have no image lowering or band bending", "the k-mesh is shifted to leave out the zone's centre, so states at a band's very edge aren't sampled; a negative barrier means that the Fermi level lies in the band, and its size is rough", "VASP supplied the band edges' small steps from the k-mesh to the true extrema, and the spin–orbit shift", "the two mixed elements' chemical potentials differ as the energies of formation of AlN and GaN do, or as nearly as the contact allows", "in choosing the cells, any more or less N than a stoichiometric face has was priced at whichever end of the semiconductor's range of chemical potentials favours it least", "AlGaN₂ is an ordered crystal, which stands for the alloy with equal parts", "the search could add or remove outer atoms, so the element that meets the contact needn't be the one that usually ends this face"], "caution": "Some of these results are doubtful; see the notes after them.", "electron_barrier_eV": 2.06, "hole_barrier_eV": 2.12, "hse06_band_gap_eV": 4.18, "interface_energy_J_per_m2": 1.34, "interface_energy_with_no_reservoir_J_per_m2": 2.28, "values_are": "means over the cells", "cells_without_a_result": 0, "barrier_standard_error_eV": 0.56, "barrier_standard_error_is": "from these cells' scatter", "chemical_potentials_against_the_elements_eV": {"Al": -2.6, "Ga": -0.65, "N": -0.65, "Zr": -0.63, "Os": -0.63}, "cells": [{"contact_face": "(111)", "contact_strains_percent": [3.8, 3.8], "area_angstrom2": 60.0, "formula": "Al27Ga28N61Os20Zr25", "electron_barrier_eV": 2.63, "hole_barrier_eV": 1.56, "interface_energy_J_per_m2": 1.28, "rough_electron_barrier_at_the_opposite_face_eV": 0.51, "k_mesh": [4, 4, 1], "largest_force_eV_per_angstrom": 0.093, "relaxation_settled": true, "thickest_mixed_layer_angstrom": 2.1, "contact_atoms": 45, "contact_atoms_over_3.6_angstrom_from_the_semiconductors": 25, "structure_from_the_learned_potential": {"lattice_angstrom": [[6.291, 5.448, 0.0], [-7.864, 2.724, 0.0], [-0.338, 0.261, 35.352]], "species": ["Os", "Os", "Os", "Zr", "Zr", "Zr", "N", "Os", "N", "Os", "N", "Zr", "Zr", "N", "N", "Zr", "Ga", "N", "N", "Ga", "Ga", "N", "N", "N", "N", "N", "Ga", "Ga", "Ga", "Ga", "Al", "Al", "Al", "Al", "Al", "Al", "Al", "N", "N", "N", "N", "N", "N", "N", "Ga", "Ga", "Ga", "Ga", "Ga", "Ga", "Ga", "N", "N", "N", "N", "N", "N", "N", "Al", "Al", "Al", "Al", "Al", "Al", "Al", "N", "N", "N", "N", "N", "N", "N", "Ga", "Ga", "Ga", "Ga", "Ga", "Ga", "Ga", "N", "N", "N", "N", "N", "N", "N", "Al", "Al", "Al", "Al", "Al", "Al", "Al", "N", "N", "N", "N", "N", "N", "N", "Ga", "Ga", "Ga", "Ga", "Ga", "Ga", "Ga", "N", "N", "N", "N", "N", "N", "N", "Al", "Al", "Al", "Al", "Al", "Al", "N", "N", "N", "N", "N", "N", "N", "Zr", "Zr", "Zr", "Zr", "Os", "Os", "Os", "Zr", "Zr", "Zr", "Os", "Os", "Os", "Zr", "Zr", "Zr", "Os", "Os", "Os", "Zr", "Zr", "Zr", "Os", "Os", "Os", "Zr", "Zr", "Zr", "Os", "Os", "Os", "Zr", "Zr", "Zr"], "cartesian_positions_angstrom": [[1.314, 3.745, -13.026], [-3.381, 2.628, -12.865], [-1.87, 7.412, -12.856], [-3.846, 5.281, -11.841], [0.712, 6.164, -11.978], [-0.878, 1.914, -11.751], [1.896, 2.193, -11.879], [3.358, 5.386, -11.181], [-1.069, 6.69, -11.066], [-6.394, 3.206, -10.927], [-1.898, 1.238, -9.862], [-3.845, 2.367, -10.204], [1.564, 3.538, -10.216], [3.686, 3.687, -9.9], [1.655, 5.761, -9.947], [5.62, 4.871, -9.728], [-6.202, 3.609, -8.354], [-4.715, 2.658, -7.41], [1.604, 2.688, -7.436], [1.542, 6.222, -7.963], [3.227, 3.639, -7.887], [6.217, 5.477, -7.447], [3.132, 5.426, -7.225], [-3.165, 5.428, -7.17], [0.037, 5.358, -7.218], [-1.588, 2.802, -7.166], [-3.066, 3.74, -8.064], [-0.149, 3.601, -8.152], [-1.531, 6.313, -7.213], [-1.748, 1.085, -7.838], [-4.72, 2.712, -5.472], [-3.213, 5.41, -5.286], [-1.579, 2.754, -5.32], [0.086, 5.389, -5.313], [0.003, 0.096, -5.411], [1.569, 2.709, -5.482], [3.148, 5.446, -5.342], [-6.278, 3.636, -4.876], [3.113, 3.628, -4.815], [-3.174, 3.616, -4.794], [-1.561, 6.376, -4.944], [-1.568, 0.916, -4.821], [0.025, 3.603, -4.798], [1.588, 6.368, -4.812], [-6.291, 3.632, -2.846], [3.145, 3.632, -2.846], [-3.145, 3.632, -2.846], [-1.573, 6.356, -2.846], [-1.573, 0.908, -2.846], [0.0, 3.632, -2.846], [1.573, 6.356, -2.846], [-4.718, 2.724, -2.178], [-3.145, 5.448, -2.178], [-1.573, 2.724, -2.178], [0.0, 5.448, -2.178], [0.0, 0.0, -2.178], [1.573, 2.724, -2.178], [3.145, 5.448, -2.178], [-4.718, 2.724, -0.286], [-3.145, 5.448, -0.286], [-1.573, 2.724, -0.286], [0.0, 5.448, -0.286], [0.0, 0.0, -0.286], [1.573, 2.724, -0.286], [3.145, 5.448, -0.286], [-6.291, 3.632, 0.286], [3.145, 3.632, 0.286], [-3.145, 3.632, 0.286], [-1.573, 6.356, 0.286], [-1.573, 0.908, 0.286], [0.0, 3.632, 0.286], [1.573, 6.356, 0.286], [-6.291, 3.632, 2.252], [3.145, 3.632, 2.252], [-3.145, 3.632, 2.252], [-1.573, 6.356, 2.252], [-1.573, 0.908, 2.252], [0.0, 3.632, 2.252], [1.573, 6.356, 2.252], [-4.718, 2.724, 2.919], [-3.145, 5.448, 2.919], [-1.573, 2.724, 2.919], [0.0, 5.448, 2.919], [0.0, 0.0, 2.919], [1.573, 2.724, 2.919], [3.145, 5.448, 2.919], [-4.721, 2.718, 4.806], [-3.154, 5.459, 4.813], [-1.574, 2.717, 4.816], [0.012, 5.452, 4.812], [-0.003, 0.004, 4.806], [1.587, 2.726, 4.806], [3.142, 5.444, 4.819], [-6.291, 3.633, 5.388], [3.139, 3.637, 5.43], [-3.156, 3.637, 5.362], [-1.569, 6.36, 5.371], [-1.577, 0.893, 5.398], [0.013, 3.627, 5.36], [1.58, 6.36, 5.418], [0.034, 3.606, 7.293], [-1.559, 6.371, 7.31], [-3.18, 3.65, 7.297], [-6.291, 3.638, 7.336], [-1.599, 0.868, 7.367], [1.603, 6.36, 7.4], [3.132, 3.663, 7.428], [-1.584, 2.734, 7.867], [-0.004, 5.42, 7.954], [-3.12, 5.461, 7.978], [-4.732, 2.747, 8.045], [0.014, 0.003, 8.03], [3.141, 5.461, 8.157], [1.566, 2.7, 8.081], [-1.599, 2.813, 9.685], [-0.072, 5.344, 9.798], [-3.036, 5.4, 9.838], [-4.705, 2.822, 9.944], [-7.824, 2.737, 9.915], [1.524, 2.65, 10.0], [-3.097, 3.625, 10.437], [-0.057, 3.579, 10.471], [-1.521, 6.377, 10.5], [-1.387, 1.106, 10.467], [1.297, 6.458, 10.503], [-6.294, 3.575, 10.712], [3.198, 3.42, 10.503], [3.127, 5.508, 10.564], [0.039, 6.814, 12.196], [-0.908, 2.239, 12.27], [-4.208, 5.608, 12.511], [-6.399, 3.943, 13.281], [3.169, 5.604, 13.446], [-1.632, 4.84, 13.531], [-3.689, 2.911, 14.166], [1.006, 3.986, 14.166], [-2.203, 7.565, 14.249], [0.49, 6.682, 15.094], [-1.076, 2.084, 15.118], [-4.298, 5.67, 15.196], [-6.336, 3.904, 16.024], [-1.625, 4.804, 16.037], [3.084, 5.716, 16.036], [-3.712, 2.983, 16.94], [0.988, 3.915, 16.929], [-2.157, 7.532, 16.961], [-1.098, 2.08, 17.869], [-4.244, 5.708, 17.877], [0.469, 6.64, 17.869], [-6.34, 3.906, 18.8], [-1.63, 4.802, 18.826], [3.094, 5.719, 18.773], [-3.73, 2.992, 19.707], [0.988, 3.895, 19.662], [-2.13, 7.544, 19.724], [-1.099, 2.096, 20.656], [-4.225, 5.701, 20.656], [0.45, 6.644, 20.599], [-6.344, 3.913, 21.601], [-1.629, 4.753, 21.532], [3.115, 5.694, 21.499]]}, "structure_relaxed_in_r2scan": {"lattice_angstrom": [[6.291, 5.448, 0.0], [-7.864, 2.724, 0.0], [-0.305, 0.286, 35.411]], "species": ["Os", "Os", "Os", "Zr", "Zr", "Zr", "N", "Os", "N", "Os", "N", "Zr", "Zr", "N", "N", "Zr", "Ga", "N", "N", "Ga", "Ga", "N", "N", "N", "N", "N", "Ga", "Ga", "Ga", "Ga", "Al", "Al", "Al", "Al", "Al", "Al", "Al", "N", "N", "N", "N", "N", "N", "N", "Ga", "Ga", "Ga", "Ga", "Ga", "Ga", "Ga", "N", "N", "N", "N", "N", "N", "N", "Al", "Al", "Al", "Al", "Al", "Al", "Al", "N", "N", "N", "N", "N", "N", "N", "Ga", "Ga", "Ga", "Ga", "Ga", "Ga", "Ga", "N", "N", "N", "N", "N", "N", "N", "Al", "Al", "Al", "Al", "Al", "Al", "Al", "N", "N", "N", "N", "N", "N", "N", "Ga", "Ga", "Ga", "Ga", "Ga", "Ga", "Ga", "N", "N", "N", "N", "N", "N", "N", "Al", "Al", "Al", "Al", "Al", "Al", "N", "N", "N", "N", "N", "N", "N", "Zr", "Zr", "Zr", "Zr", "Os", "Os", "Os", "Zr", "Zr", "Zr", "Os", "Os", "Os", "Zr", "Zr", "Zr", "Os", "Os", "Os", "Zr", "Zr", "Zr", "Os", "Os", "Os", "Zr", "Zr", "Zr", "Os", "Os", "Os", "Zr", "Zr", "Zr"], "cartesian_positions_angstrom": [[1.241, 3.787, -13.031], [-3.41, 2.652, -12.874], [-1.893, 7.425, -12.896], [-3.882, 5.336, -11.845], [0.673, 6.195, -11.969], [-0.938, 1.918, -11.744], [1.867, 2.237, -11.864], [3.327, 5.433, -11.2], [-1.144, 6.68, -11.087], [-6.484, 3.219, -10.955], [-1.939, 1.295, -9.845], [-3.892, 2.39, -10.201], [1.555, 3.557, -10.236], [3.673, 3.693, -9.908], [1.602, 5.781, -9.945], [5.57, 4.906, -9.745], [-6.207, 3.616, -8.351], [-4.734, 2.637, -7.405], [1.631, 2.685, -7.416], [1.532, 6.208, -7.982], [3.238, 3.639, -7.907], [6.206, 5.475, -7.455], [3.132, 5.429, -7.224], [-3.162, 5.433, -7.16], [0.034, 5.359, -7.2], [-1.587, 2.813, -7.156], [-3.073, 3.742, -8.085], [-0.132, 3.586, -8.161], [-1.53, 6.304, -7.282], [-1.771, 1.117, -7.861], [-4.726, 2.709, -5.488], [-3.206, 5.414, -5.291], [-1.577, 2.758, -5.326], [0.073, 5.398, -5.318], [-0.002, 0.086, -5.424], [1.572, 2.71, -5.49], [3.146, 5.446, -5.352], [-6.284, 3.634, -4.864], [3.115, 3.63, -4.8], [-3.176, 3.616, -4.785], [-1.565, 6.374, -4.899], [-1.57, 0.917, -4.81], [0.026, 3.609, -4.785], [1.588, 6.368, -4.799], [-6.291, 3.632, -2.846], [3.145, 3.632, -2.846], [-3.145, 3.632, -2.846], [-1.573, 6.356, -2.846], [-1.573, 0.908, -2.846], [0.0, 3.632, -2.846], [1.573, 6.356, -2.846], [-4.718, 2.724, -2.178], [-3.145, 5.448, -2.178], [-1.573, 2.724, -2.178], [0.0, 5.448, -2.178], [0.0, 0.0, -2.178], [1.573, 2.724, -2.178], [3.145, 5.448, -2.178], [-4.718, 2.724, -0.286], [-3.145, 5.448, -0.286], [-1.573, 2.724, -0.286], [0.0, 5.448, -0.286], [0.0, 0.0, -0.286], [1.573, 2.724, -0.286], [3.145, 5.448, -0.286], [-6.291, 3.632, 0.286], [3.145, 3.632, 0.286], [-3.145, 3.632, 0.286], [-1.573, 6.356, 0.286], [-1.573, 0.908, 0.286], [0.0, 3.632, 0.286], [1.573, 6.356, 0.286], [-6.291, 3.632, 2.252], [3.145, 3.632, 2.252], [-3.145, 3.632, 2.252], [-1.573, 6.356, 2.252], [-1.573, 0.908, 2.252], [0.0, 3.632, 2.252], [1.573, 6.356, 2.252], [-4.718, 2.724, 2.919], [-3.145, 5.448, 2.919], [-1.573, 2.724, 2.919], [0.0, 5.448, 2.919], [0.0, 0.0, 2.919], [1.573, 2.724, 2.919], [3.145, 5.448, 2.919], [-4.721, 2.719, 4.818], [-3.153, 5.459, 4.823], [-1.575, 2.719, 4.825], [0.01, 5.45, 4.82], [-0.004, 0.004, 4.816], [1.586, 2.726, 4.815], [3.141, 5.445, 4.827], [-6.292, 3.634, 5.376], [3.141, 3.638, 5.414], [-3.155, 3.639, 5.357], [-1.566, 6.359, 5.366], [-1.578, 0.898, 5.384], [0.013, 3.627, 5.357], [1.577, 6.358, 5.403], [0.034, 3.608, 7.309], [-1.558, 6.368, 7.321], [-3.174, 3.65, 7.31], [-6.291, 3.638, 7.338], [-1.61, 0.873, 7.367], [1.603, 6.35, 7.402], [3.136, 3.67, 7.426], [-1.58, 2.732, 7.868], [-0.002, 5.42, 7.96], [-3.123, 5.465, 7.968], [-4.731, 2.739, 8.009], [0.006, 0.006, 7.997], [3.141, 5.46, 8.135], [1.575, 2.703, 8.058], [-1.6, 2.812, 9.706], [-0.07, 5.34, 9.823], [-3.051, 5.405, 9.845], [-4.703, 2.818, 9.914], [-7.842, 2.74, 9.883], [1.533, 2.652, 9.988], [-3.108, 3.63, 10.4], [-0.046, 3.572, 10.469], [-1.533, 6.382, 10.486], [-1.39, 1.103, 10.477], [1.297, 6.469, 10.524], [-6.298, 3.566, 10.621], [3.196, 3.433, 10.52], [3.123, 5.521, 10.646], [-0.012, 6.927, 12.14], [-0.855, 2.191, 12.285], [-4.231, 5.645, 12.536], [-6.391, 3.978, 13.394], [3.213, 5.6, 13.485], [-1.651, 4.882, 13.559], [-3.681, 2.891, 14.178], [1.014, 4.017, 14.188], [-2.185, 7.571, 14.296], [0.496, 6.685, 15.113], [-1.071, 2.105, 15.154], [-4.267, 5.681, 15.246], [-6.324, 3.921, 16.081], [-1.619, 4.804, 16.086], [3.101, 5.718, 16.084], [-3.71, 2.984, 16.976], [1.011, 3.92, 16.97], [-2.144, 7.54, 17.027], [-1.095, 2.095, 17.916], [-4.23, 5.723, 17.936], [0.472, 6.637, 17.901], [-6.332, 3.918, 18.859], [-1.626, 4.82, 18.881], [3.101, 5.73, 18.814], [-3.738, 2.997, 19.756], [0.99, 3.906, 19.715], [-2.121, 7.566, 19.779], [-1.104, 2.128, 20.695], [-4.236, 5.725, 20.695], [0.452, 6.67, 20.637], [-6.334, 3.959, 21.674], [-1.647, 4.785, 21.585], [3.111, 5.721, 21.554]]}}, {"contact_face": "(110)", "contact_strains_percent": [5.1, -5.8], "area_angstrom2": 60.0, "formula": "Al28Ga28N62Os20Zr25", "electron_barrier_eV": 1.5, "hole_barrier_eV": 2.69, "interface_energy_J_per_m2": 1.4, "rough_electron_barrier_at_the_opposite_face_eV": 1.19, "k_mesh": [6, 2, 1], "largest_force_eV_per_angstrom": 0.163, "relaxation_settled": true, "thickest_mixed_layer_angstrom": 0.9, "contact_atoms": 45, "contact_atoms_over_3.6_angstrom_from_the_semiconductors": 28, "structure_from_the_learned_potential": {"lattice_angstrom": [[4.718, 2.724, 0.0], [-7.864, 8.172, 0.0], [-0.252, 1.649, 35.364]], "species": ["Zr", "Os", "Zr", "Os", "Os", "Os", "Zr", "Zr", "Os", "Os", "Zr", "Os", "Zr", "Zr", "N", "N", "Zr", "N", "N", "N", "Zr", "Ga", "Ga", "N", "Ga", "N", "N", "N", "N", "Ga", "N", "N", "Ga", "Ga", "Ga", "Al", "Al", "Al", "Al", "Al", "Al", "Al", "N", "N", "N", "N", "N", "N", "N", "Ga", "Ga", "Ga", "Ga", "Ga", "Ga", "Ga", "N", "N", "N", "N", "N", "N", "N", "Al", "Al", "Al", "Al", "Al", "Al", "Al", "N", "N", "N", "N", "N", "N", "N", "Ga", "Ga", "Ga", "Ga", "Ga", "Ga", "Ga", "N", "N", "N", "N", "N", "N", "N", "Al", "Al", "Al", "Al", "Al", "Al", "Al", "N", "N", "N", "N", "N", "N", "N", "Ga", "Ga", "Ga", "Ga", "Ga", "Ga", "Ga", "N", "N", "N", "N", "N", "N", "N", "Al", "Al", "Al", "Al", "Al", "Al", "Al", "N", "N", "N", "N", "N", "N", "N", "Zr", "Zr", "Zr", "Os", "Zr", "N", "Os", "Os", "Zr", "Zr", "Os", "Zr", "Os", "Zr", "Zr", "Os", "Zr", "Os", "Zr", "Os", "Zr", "Os", "Zr", "Os", "Zr", "Os", "Zr", "Os", "Zr", "Os"], "cartesian_positions_angstrom": [[-0.19, 6.228, -13.706], [0.638, 3.473, -13.621], [-1.677, 2.092, -13.637], [-2.5, 4.865, -13.672], [-0.897, 8.931, -13.479], [-4.077, 10.261, -13.419], [-6.437, 8.858, -13.433], [-3.22, 7.536, -13.219], [1.388, 5.543, -11.788], [-0.549, 1.751, -11.254], [1.977, 2.428, -11.154], [-4.715, 8.19, -11.048], [-1.285, 4.655, -11.036], [-0.124, 7.737, -10.857], [0.122, 3.304, -9.906], [-3.081, 4.087, -9.9], [-2.742, 10.151, -10.65], [-1.373, 6.434, -9.96], [-5.363, 6.792, -9.806], [3.332, 3.352, -9.739], [1.684, 4.7, -9.497], [-1.571, 6.407, -8.073], [-4.83, 6.476, -7.944], [-7.712, 8.101, -7.253], [3.281, 3.45, -7.765], [0.003, 5.398, -7.39], [-1.693, 2.674, -7.321], [1.575, 2.677, -7.289], [-3.177, 5.64, -7.272], [-6.21, 9.057, -8.072], [-1.567, 8.152, -7.272], [-4.711, 8.23, -7.221], [-3.153, 8.986, -8.056], [-0.093, 3.462, -7.902], [-3.224, 3.886, -7.779], [-4.71, 8.192, -5.349], [-3.154, 5.512, -5.359], [-1.568, 8.17, -5.384], [-1.605, 2.71, -5.375], [-0.012, 5.436, -5.419], [0.056, -0.03, -5.347], [1.569, 2.701, -5.368], [-6.283, 9.086, -4.79], [-4.729, 6.37, -4.806], [-3.131, 9.07, -4.794], [-3.165, 3.65, -4.867], [-1.556, 6.35, -4.823], [3.156, 3.617, -4.852], [-0.017, 3.621, -4.858], [-6.291, 9.08, -2.846], [-4.718, 6.356, -2.846], [-3.145, 9.08, -2.846], [-3.145, 3.632, -2.846], [-1.573, 6.356, -2.846], [3.145, 3.632, -2.846], [0.0, 3.632, -2.846], [-4.718, 8.172, -2.178], [-3.145, 5.448, -2.178], [-1.573, 8.172, -2.178], [-1.573, 2.724, -2.178], [0.0, 5.448, -2.178], [0.0, 0.0, -2.178], [1.573, 2.724, -2.178], [-4.718, 8.172, -0.286], [-3.145, 5.448, -0.286], [-1.573, 8.172, -0.286], [-1.573, 2.724, -0.286], [0.0, 5.448, -0.286], [0.0, 0.0, -0.286], [1.573, 2.724, -0.286], [-6.291, 9.08, 0.286], [-4.718, 6.356, 0.286], [-3.145, 9.08, 0.286], [-3.145, 3.632, 0.286], [-1.573, 6.356, 0.286], [3.145, 3.632, 0.286], [0.0, 3.632, 0.286], [-6.291, 9.08, 2.252], [-4.718, 6.356, 2.252], [-3.145, 9.08, 2.252], [-3.145, 3.632, 2.252], [-1.573, 6.356, 2.252], [3.145, 3.632, 2.252], [0.0, 3.632, 2.252], [-4.718, 8.172, 2.919], [-3.145, 5.448, 2.919], [-1.573, 8.172, 2.919], [-1.573, 2.724, 2.919], [0.0, 5.448, 2.919], [0.0, 0.0, 2.919], [1.573, 2.724, 2.919], [-4.716, 8.169, 4.802], [-3.142, 5.451, 4.806], [-1.572, 8.171, 4.815], [-1.576, 2.73, 4.8], [0.002, 5.454, 4.8], [0.003, -0.005, 4.8], [1.573, 2.721, 4.803], [-6.289, 9.073, 5.393], [-4.712, 6.355, 5.404], [-3.152, 9.077, 5.402], [-3.149, 3.638, 5.406], [-1.569, 6.35, 5.409], [3.149, 3.635, 5.372], [-0.003, 3.639, 5.378], [3.158, 3.637, 7.303], [-0.005, 3.655, 7.312], [-6.292, 9.057, 7.34], [-4.705, 6.358, 7.354], [-3.173, 9.077, 7.355], [-1.558, 6.342, 7.36], [-3.153, 3.653, 7.357], [1.568, 2.734, 7.946], [-1.577, 8.171, 7.992], [-1.572, 2.732, 7.995], [-3.158, 10.899, 8.03], [-4.734, 8.153, 8.073], [0.023, 5.441, 8.075], [-3.134, 5.463, 8.084], [1.556, 2.761, 9.774], [-1.612, 8.178, 9.83], [-1.566, 2.691, 9.842], [-0.017, 0.025, 9.917], [-4.77, 8.143, 9.973], [-3.092, 5.505, 9.975], [0.072, 5.418, 9.971], [3.09, 3.631, 10.464], [-3.167, 9.07, 10.474], [1.553, 0.977, 10.494], [-0.016, 3.582, 10.586], [-1.464, 6.381, 10.577], [-4.763, 6.276, 10.608], [-3.096, 3.686, 10.622], [-0.406, 7.483, 12.286], [1.099, 2.018, 12.402], [-1.698, 3.783, 12.408], [3.43, 3.738, 12.554], [-3.256, 9.342, 12.604], [-2.306, 7.47, 13.273], [-3.567, 4.393, 14.681], [2.781, 1.713, 14.738], [-4.235, 7.168, 14.667], [1.836, 4.421, 14.67], [-0.484, 3.034, 14.772], [-1.28, 5.839, 14.739], [-1.85, 8.633, 14.922], [0.438, 0.368, 14.898], [-1.994, 3.721, 17.095], [0.35, 5.102, 17.083], [1.163, 2.391, 17.151], [3.506, 3.747, 17.136], [-0.361, 7.878, 17.114], [-2.738, 6.507, 17.07], [-3.518, 9.245, 17.17], [-5.834, 7.875, 17.165], [1.958, 4.391, 19.5], [-0.392, 3.029, 19.455], [0.4, 0.341, 19.597], [2.755, 1.735, 19.556], [-1.168, 5.788, 19.421], [-3.544, 4.447, 19.376], [-4.303, 7.249, 19.497], [-1.949, 8.571, 19.436]]}, "structure_relaxed_in_r2scan": {"lattice_angstrom": [[4.718, 2.724, 0.0], [-7.864, 8.172, 0.0], [-0.388, 1.708, 35.322]], "species": ["Zr", "Os", "Zr", "Os", "Os", "Os", "Zr", "Zr", "Os", "Os", "Zr", "Os", "Zr", "Zr", "N", "N", "Zr", "N", "N", "N", "Zr", "Ga", "Ga", "N", "Ga", "N", "N", "N", "N", "Ga", "N", "N", "Ga", "Ga", "Ga", "Al", "Al", "Al", "Al", "Al", "Al", "Al", "N", "N", "N", "N", "N", "N", "N", "Ga", "Ga", "Ga", "Ga", "Ga", "Ga", "Ga", "N", "N", "N", "N", "N", "N", "N", "Al", "Al", "Al", "Al", "Al", "Al", "Al", "N", "N", "N", "N", "N", "N", "N", "Ga", "Ga", "Ga", "Ga", "Ga", "Ga", "Ga", "N", "N", "N", "N", "N", "N", "N", "Al", "Al", "Al", "Al", "Al", "Al", "Al", "N", "N", "N", "N", "N", "N", "N", "Ga", "Ga", "Ga", "Ga", "Ga", "Ga", "Ga", "N", "N", "N", "N", "N", "N", "N", "Al", "Al", "Al", "Al", "Al", "Al", "Al", "N", "N", "N", "N", "N", "N", "N", "Zr", "Zr", "Zr", "Os", "Zr", "N", "Os", "Os", "Zr", "Zr", "Os", "Zr", "Os", "Zr", "Zr", "Os", "Zr", "Os", "Zr", "Os", "Zr", "Os", "Zr", "Os", "Zr", "Os", "Zr", "Os", "Zr", "Os"], "cartesian_positions_angstrom": [[-0.234, 6.133, -13.671], [0.657, 3.4, -13.609], [-1.656, 2.01, -13.6], [-2.509, 4.76, -13.642], [-0.908, 8.819, -13.504], [-4.078, 10.177, -13.45], [-6.44, 8.765, -13.421], [-3.222, 7.441, -13.236], [1.349, 5.407, -11.786], [-0.441, 1.668, -11.263], [2.082, 2.417, -11.196], [-4.767, 8.12, -11.147], [-1.308, 4.588, -11.011], [-0.109, 7.691, -10.856], [0.195, 3.35, -9.924], [-3.055, 4.025, -9.887], [-2.764, 9.981, -10.7], [-1.358, 6.4, -9.947], [-5.396, 6.723, -9.85], [3.409, 3.261, -9.706], [1.838, 4.654, -9.466], [-1.58, 6.414, -8.076], [-4.846, 6.479, -7.977], [-7.691, 8.092, -7.19], [3.322, 3.399, -7.74], [-0.002, 5.402, -7.364], [-1.687, 2.673, -7.346], [1.573, 2.703, -7.285], [-3.186, 5.631, -7.275], [-6.232, 9.057, -8.074], [-1.552, 8.146, -7.255], [-4.707, 8.225, -7.236], [-3.136, 8.988, -8.103], [-0.086, 3.496, -7.941], [-3.258, 3.891, -7.834], [-4.708, 8.189, -5.374], [-3.159, 5.507, -5.375], [-1.569, 8.168, -5.392], [-1.606, 2.712, -5.394], [-0.016, 5.438, -5.427], [0.062, -0.032, -5.331], [1.566, 2.703, -5.38], [-6.274, 9.092, -4.774], [-4.728, 6.372, -4.793], [-3.131, 9.065, -4.778], [-3.164, 3.647, -4.85], [-1.562, 6.348, -4.808], [3.154, 3.622, -4.832], [-0.018, 3.621, -4.842], [-6.291, 9.08, -2.846], [-4.718, 6.356, -2.846], [-3.145, 9.08, -2.846], [-3.145, 3.632, -2.846], [-1.573, 6.356, -2.846], [3.145, 3.632, -2.846], [0.0, 3.632, -2.846], [-4.718, 8.172, -2.178], [-3.145, 5.448, -2.178], [-1.573, 8.172, -2.178], [-1.573, 2.724, -2.178], [0.0, 5.448, -2.178], [0.0, 0.0, -2.178], [1.573, 2.724, -2.178], [-4.718, 8.172, -0.286], [-3.145, 5.448, -0.286], [-1.573, 8.172, -0.286], [-1.573, 2.724, -0.286], [0.0, 5.448, -0.286], [0.0, 0.0, -0.286], [1.573, 2.724, -0.286], [-6.291, 9.08, 0.286], [-4.718, 6.356, 0.286], [-3.145, 9.08, 0.286], [-3.145, 3.632, 0.286], [-1.573, 6.356, 0.286], [3.145, 3.632, 0.286], [0.0, 3.632, 0.286], [-6.291, 9.08, 2.252], [-4.718, 6.356, 2.252], [-3.145, 9.08, 2.252], [-3.145, 3.632, 2.252], [-1.573, 6.356, 2.252], [3.145, 3.632, 2.252], [0.0, 3.632, 2.252], [-4.718, 8.172, 2.919], [-3.145, 5.448, 2.919], [-1.573, 8.172, 2.919], [-1.573, 2.724, 2.919], [0.0, 5.448, 2.919], [0.0, 0.0, 2.919], [1.573, 2.724, 2.919], [-4.717, 8.165, 4.809], [-3.141, 5.449, 4.817], [-1.575, 8.169, 4.825], [-1.579, 2.731, 4.812], [0.002, 5.454, 4.811], [0.004, -0.004, 4.806], [1.573, 2.724, 4.813], [-6.286, 9.074, 5.376], [-4.713, 6.351, 5.393], [-3.154, 9.078, 5.389], [-3.151, 3.639, 5.405], [-1.568, 6.349, 5.404], [3.154, 3.635, 5.365], [-0.005, 3.64, 5.372], [3.164, 3.64, 7.314], [-0.006, 3.658, 7.325], [-6.29, 9.056, 7.335], [-4.702, 6.353, 7.359], [-3.171, 9.076, 7.355], [-1.559, 6.334, 7.377], [-3.156, 3.648, 7.382], [1.573, 2.729, 7.91], [-1.578, 8.17, 7.968], [-1.569, 2.732, 7.983], [-3.146, 10.894, 8.004], [-4.733, 8.154, 8.046], [0.016, 5.44, 8.074], [-3.138, 5.461, 8.078], [1.581, 2.761, 9.755], [-1.618, 8.176, 9.823], [-1.536, 2.692, 9.86], [-0.013, 0.025, 9.92], [-4.792, 8.134, 9.966], [-3.11, 5.502, 10.005], [0.049, 5.406, 10.016], [3.111, 3.62, 10.403], [-3.18, 9.067, 10.454], [1.55, 0.988, 10.475], [0.013, 3.559, 10.546], [-1.49, 6.4, 10.555], [-4.781, 6.288, 10.589], [-3.094, 3.666, 10.578], [-0.585, 7.576, 12.336], [0.988, 2.094, 12.349], [-2.018, 3.625, 12.502], [3.339, 3.721, 12.585], [-3.45, 9.281, 12.573], [-2.48, 7.408, 13.278], [-3.709, 4.328, 14.66], [2.672, 1.657, 14.774], [-4.362, 7.145, 14.667], [1.683, 4.343, 14.708], [-0.622, 2.989, 14.832], [-1.416, 5.763, 14.717], [-1.963, 8.621, 14.893], [0.335, 0.345, 14.849], [-2.138, 3.662, 17.099], [0.205, 5.052, 17.088], [1.036, 2.339, 17.162], [3.384, 3.688, 17.139], [-0.504, 7.816, 17.09], [-2.871, 6.444, 17.062], [-3.661, 9.176, 17.136], [-5.994, 7.821, 17.16], [1.814, 4.361, 19.497], [-0.526, 2.993, 19.443], [0.255, 0.283, 19.553], [2.618, 1.681, 19.528], [-1.327, 5.737, 19.408], [-3.697, 4.389, 19.359], [-4.461, 7.18, 19.478], [-2.108, 8.498, 19.41]]}}], "notes_on_the_results": {"notes": ["in cell 1 one or more of the contact's atoms have at least four N neighbours, as in their nitride, which the mixed layer's thickness can miss; the barrier is that of this reacted interface", "in cells 1 and 2 the two interfaces together hold much more N than the semiconductor's formula gives, as the search could add and remove atoms; a real contact with less N to draw on could have another barrier", "in 1 of its 2 cells the two crystals have mixed, so the interface isn't abrupt: the barrier there is that of the mixed layer found, and not of the contact's own crystal and face, and the interface energy includes the heat of that reaction, as far as this thin cell and short search let it go", "the search could add or remove atoms at the chemical potentials given, as if from a reservoir, and the interface energy includes what that gained; had the two crystals been their only source, with pure elements left over or the alloy's proportions shifted, the same cells would give 2.28 J/m², or less if those elements reacted in turn"]}, "run_times": ["structure search with the learned potential PET-MAD, 3 runs (161 to 163 atoms): 983 to 1,080 s each on 16 vCPUs (AMD EPYC).", "r²SCAN relaxation in our DFT code, 2 runs (161 to 163 atoms): 692 to 1,287 s each on 16 vCPUs (AMD EPYC).", "r²SCAN single point in our DFT code (161 atoms): 2,542 s on 16 vCPUs (Intel Xeon).", "r²SCAN single point in our DFT code (163 atoms): 430 s on 16 vCPUs (Intel Xeon)."]}